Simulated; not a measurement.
{"material": "amorphous SiO₂/largely crystalline HfO₂ with an oxide layer of 75% Ho and 25% Ce", "family": "dipole layers between amorphous silica and largely crystalline hafnia", "design": {"dopant": "Ho", "codopant": "Ce", "share": 25}, "added_cations_1e14_per_cm2": {"Ce": 1.81, "Ho": 5.44}, "method": "Learned potentials made this structure. NEP89 quenched the two films, and PET-MAD relaxed them, and then, with every mass set to 25 u, melted the middle of the stack at 5000 K, held it at 3200 K for 4.5 ps, cooled it to 1400 K in 9 ps and then to 100 K, and relaxed it. r²SCAN in our DFT code at 500 eV (PAW, Γ point, dipole correction) then relaxed it for up to 12 steps, towards 0.12 eV/Å. Atoms tagged 0 stayed where the potentials put them, and those tagged 2 moved as one body. The undoped stacks' and crystalline oxides' values were calculated beforehand in our DFT code, with the same PAW files. A threshold shift is the vacuum step of a blank, which is the same stack with a layer of HfO₂, less this stack's. The learned potential is poor for open 4f shells, so it melted Y in place of Ho, and only the DFT relaxation tells the two apart. There Ho is trivalent, with its 4f electrons held in the core, so their levels are left out of the gap.", "check_against_measurements": "This method missed its check: for six elements, differences between mean shifts were 0.32 V off, where 0.25 was allowed and predicting no change gives 0.44. That supports a large change's direction, and not its size. The other quantities are unchecked. No measured shift was compared for Ce. No measured shift was compared for Ho.", "limits": "There is no silicon channel, gate metal or fixed charge, and the layer was put at the interface by hand. The potentials have no explicit long-range electrostatics. PET-MAD's energies favour large dipoles more than r²SCAN's do, so it probably exaggerates differences between layers. The slab's free faces can set its gap. The melt's height is fixed by an assumed volume for each oxide, which the added thickness mostly repeats.", "note": "This is one small glass. Its step scatters from glass to glass by 0.6 to 1.2 V, depending on the layer, so only the mean of many is a prediction. A state's shares are as our DFT code divides it among the atoms, and another division would give other shares.", "caution": "Some of these results are doubtful; see the notes after them.", "zero_of_the_shifts": "The blank only adds HfO₂ to HfO₂, which should shift nothing, yet its vacuum step lies 0.26 ± 0.05 V from that of the stack with no layer, for an unknown cause. So the zero of these shifts is unsure by about that much, and those from the blank were mostly more negative than the measured ones.", "threshold_shift_of_all_cells_V": {"mean": -0.411, "standard_error": 0.067, "cells": 126, "mean_from_the_stack_with_no_layer": -0.133}, "r2SCAN": {"vacuum_step_hafnia_less_silica_eV": -0.688, "slab_gap_eV": 1.127, "highest_filled_state_shares": {"Si": 0.0, "O": 0.94, "Hf": 0.04, "Ho": 0.01, "Ce": 0.0}, "lowest_empty_state_shares": {"Si": 0.0, "O": 0.04, "Hf": 0.0, "Ho": 0.0, "Ce": 0.96}, "threshold_shift_V": -0.852, "largest_force_left_eV_per_angstrom": 0.085, "dopants": {"Ce": {"effective_coordination_number": 6.01, "oxygen_bond_angstrom": 2.293, "share_of_its_oxygens_on_Si": 0.33, "share_of_its_oxygens_on_Hf": 0.75}, "Ho": {"effective_coordination_number": 5.28, "oxygen_bond_angstrom": 2.263, "share_of_its_oxygens_on_Si": 0.5, "share_of_its_oxygens_on_Hf": 0.58}}, "Si_O_Si_bridges": 40, "oxygens_on_one_Si": 16, "O_O_bonds": 0}, "structure_from_the_learned_potentials": {"cell_angstrom": [10.5, 10.5, 30.0], "elements": "Si O Si O O O O Si Si Si O Si Si O O O O O Si O O O Si Si O O Si O O Si Si O Si O O O O O Si O O Si O O O O O Si Si O O O O Si Si O O O O O O Si Si O O O O Si O Si O O O Hf Hf O Hf Hf O Hf Hf O O O O O O O O O Hf Hf Hf O O O O O O O Hf Hf Hf Hf O O O O Hf O O O Hf O O Hf O O O O O Hf O O O O O Hf O O O O Hf O Hf Hf Hf Hf O O O O O Hf Ho Ce O O Ho Ce O O O O Ho O O O O O O O Ho Ho Ho", "tags": "111110010000110110011101010101100001001110000101001011000001110010111011222111211211211111222111121211121212111112122212112122121112111112111221111111111111111111111", "positions_angstrom": [[6.492, 6.871, 10.003], [0.085, 1.158, 12.473], [1.984, 5.595, 12.146], [3.62, 1.804, 12.835], [7.27, 0.386, 10.181], [4.228, 0.771, 6.309], [3.615, 0.023, 8.664], [0.17, 5.175, 9.873], [8.544, 1.323, 6.425], [1.654, 8.799, 6.929], [7.317, 7.693, 6.406], [6.32, 3.353, 6.461], [9.25, 7.518, 17.004], [7.163, 3.268, 10.369], [10.498, 6.438, 8.85], [7.703, 7.99, 16.875], [9.227, 4.54, 10.04], [3.289, 8.769, 6.76], [4.272, 9.977, 7.279], [5.316, 10.418, 11.85], [1.714, 4.452, 13.23], [2.127, 6.715, 18.326], [1.027, 1.058, 6.14], [5.812, 2.997, 9.532], [3.034, 5.487, 8.326], [4.955, 2.046, 10.51], [7.544, 6.204, 7.049], [0.616, 9.102, 12.007], [8.376, 9.32, 8.289], [5.019, 1.544, 12.096], [7.998, 4.442, 11.069], [3.107, 3.1, 7.435], [0.102, 6.146, 7.271], [7.594, 2.522, 5.877], [7.888, 10.376, 6.009], [8.535, 4.021, 12.539], [9.104, 5.886, 6.742], [1.35, 9.315, 8.471], [3.882, 0.733, 16.063], [9.765, 0.009, 10.199], [0.628, 5.78, 11.277], [2.081, 4.222, 7.971], [1.308, 1.248, 7.746], [0.946, 4.78, 6.963], [2.177, 1.953, 5.362], [4.48, 6.296, 15.566], [8.712, 1.345, 8.07], [6.717, 9.818, 11.291], [7.343, 9.203, 7.009], [6.665, 4.953, 6.469], [6.225, 2.188, 13.039], [1.139, 9.95, 5.882], [7.661, 9.606, 12.614], [3.964, 5.551, 9.672], [8.544, 0.18, 9.193], [5.803, 9.532, 7.401], [6.145, 2.661, 7.94], [0.892, 7.412, 6.621], [7.179, 6.339, 8.628], [7.158, 5.879, 11.161], [1.207, 4.0, 9.348], [0.422, 0.064, 11.322], [2.012, 0.276, 8.857], [4.918, 3.121, 5.624], [3.186, 5.368, 11.085], [10.025, 1.533, 5.78], [1.712, 0.569, 10.422], [0.83, 8.078, 13.273], [4.883, 6.874, 9.774], [3.613, 2.255, 6.135], [5.021, 4.381, 9.469], [6.789, 8.373, 10.521], [2.083, 9.62, 22.789], [9.089, 7.948, 23.919], [0.35, 5.512, 22.311], [0.412, 6.233, 20.411], [9.115, 2.585, 21.688], [9.281, 2.342, 16.655], [9.098, 4.522, 22.816], [6.902, 3.495, 18.788], [5.649, 7.607, 20.097], [7.34, 6.703, 24.047], [5.774, 1.886, 19.73], [7.334, 1.094, 21.557], [5.587, 1.556, 23.493], [5.289, 7.498, 12.773], [2.062, 9.643, 18.815], [7.171, 8.958, 20.513], [2.107, 1.647, 19.663], [5.751, 10.016, 18.578], [3.83, 0.221, 23.326], [7.331, 0.22, 23.338], [5.586, 7.957, 23.912], [3.948, 8.828, 20.314], [3.811, 3.524, 21.406], [10.193, 2.834, 14.668], [0.389, 1.05, 21.515], [3.841, 9.143, 24.629], [10.023, 7.164, 13.593], [9.09, 1.552, 23.509], [0.264, 0.279, 19.561], [2.198, 2.609, 17.718], [3.913, 0.182, 19.489], [3.85, 5.515, 22.309], [3.778, 6.271, 20.364], [2.088, 1.556, 23.491], [7.357, 6.375, 20.4], [2.078, 7.049, 22.112], [6.228, 6.56, 16.399], [3.926, 0.97, 21.428], [8.581, 0.709, 15.49], [7.485, 1.645, 17.749], [2.06, 2.601, 21.652], [5.6, 4.529, 22.806], [8.836, 3.876, 18.198], [0.328, 0.218, 23.336], [5.58, 7.048, 22.107], [3.839, 6.701, 24.05], [6.38, 4.633, 17.014], [0.335, 9.138, 24.638], [3.647, 1.058, 17.656], [7.366, 0.392, 19.614], [7.329, 9.141, 24.638], [5.275, 6.961, 18.191], [2.099, 4.526, 22.808], [0.34, 6.697, 24.056], [7.387, 3.626, 21.025], [7.354, 5.513, 22.309], [0.322, 3.608, 21.192], [9.121, 1.662, 19.861], [2.48, 1.454, 15.561], [5.588, 9.621, 22.777], [6.999, 7.774, 13.453], [0.339, 8.882, 20.508], [3.844, 5.308, 18.355], [8.976, 7.986, 20.276], [5.565, 2.626, 21.692], [2.085, 7.952, 23.918], [6.106, 8.544, 15.037], [2.191, 4.175, 19.003], [10.222, 8.677, 16.596], [9.092, 7.045, 22.111], [9.083, 9.616, 22.792], [2.101, 7.766, 20.047], [6.922, 10.184, 16.465], [9.419, 5.04, 14.391], [7.868, 3.279, 15.274], [9.38, 7.051, 18.562], [5.718, 3.401, 15.268], [0.203, 5.134, 18.509], [9.002, 9.779, 19.011], [5.344, 1.251, 15.648], [5.292, 4.44, 19.377], [1.599, 8.861, 14.465], [8.461, 1.758, 13.537], [7.356, 6.093, 14.587], [2.145, 7.058, 12.888], [0.574, 3.573, 16.973], [3.699, 9.645, 15.902], [3.713, 3.748, 16.947], [0.381, 1.063, 17.558], [9.657, 6.074, 16.329], [3.875, 7.986, 14.352], [1.436, 9.783, 16.533], [1.672, 2.32, 13.611]]}, "structure_after_r2SCAN": {"cell_angstrom": [10.5, 10.5, 30.0], "elements": "Si O Si O O O O Si Si Si O Si Si O O O O O Si O O O Si Si O O Si O O Si Si O Si O O O O O Si O O Si O O O O O Si Si O O O O Si Si O O O O O O Si Si O O O O Si O Si O O O Hf Hf O Hf Hf O Hf Hf O O O O O O O O O Hf Hf Hf O O O O O O O Hf Hf Hf Hf O O O O Hf O O O Hf O O Hf O O O O O Hf O O O O O Hf O O O O Hf O Hf Hf Hf Hf O O O O O Hf Ho Ce O O Ho Ce O O O O Ho O O O O O O O Ho Ho Ho", "tags": "111110010000110110011101010101100001001110000101001011000001110010111011222111211211211111222111121211121212111112122212112122121112111112111221111111111111111111111", "positions_angstrom": [[6.491, 6.865, 9.999], [0.102, 1.089, 12.444], [1.993, 5.518, 12.088], [3.652, 1.834, 12.771], [7.248, 0.395, 10.14], [4.228, 0.771, 6.309], [3.615, 0.023, 8.664], [0.152, 5.138, 9.832], [8.544, 1.323, 6.425], [1.654, 8.799, 6.929], [7.317, 7.693, 6.406], [6.32, 3.353, 6.461], [9.379, 7.492, 16.751], [7.152, 3.235, 10.334], [10.498, 6.438, 8.85], [7.827, 7.933, 16.616], [9.197, 4.513, 9.9], [3.289, 8.769, 6.76], [4.272, 9.977, 7.279], [5.294, 10.409, 11.79], [1.768, 4.388, 13.186], [2.261, 6.63, 18.016], [1.027, 1.058, 6.14], [5.799, 3.001, 9.504], [3.034, 5.487, 8.326], [4.918, 2.037, 10.433], [7.544, 6.204, 7.049], [0.663, 9.039, 11.872], [8.376, 9.32, 8.289], [5.026, 1.544, 12.015], [8.013, 4.409, 10.978], [3.107, 3.1, 7.435], [0.102, 6.146, 7.271], [7.594, 2.522, 5.877], [7.888, 10.376, 6.009], [8.614, 3.948, 12.398], [9.104, 5.886, 6.742], [1.35, 9.315, 8.471], [3.986, 0.659, 15.796], [9.76, 0.006, 10.187], [0.597, 5.655, 11.271], [2.081, 4.222, 7.971], [1.308, 1.248, 7.746], [0.946, 4.78, 6.963], [2.177, 1.953, 5.362], [4.578, 6.194, 15.317], [8.712, 1.345, 8.07], [6.709, 9.835, 11.254], [7.343, 9.203, 7.009], [6.665, 4.953, 6.469], [6.257, 2.193, 12.895], [1.139, 9.95, 5.882], [7.671, 9.657, 12.56], [3.983, 5.555, 9.648], [8.544, 0.18, 9.193], [5.803, 9.532, 7.401], [6.145, 2.661, 7.94], [0.892, 7.412, 6.621], [7.179, 6.339, 8.628], [7.196, 5.857, 11.128], [1.204, 3.97, 9.33], [0.438, 0.024, 11.28], [2.012, 0.276, 8.857], [4.918, 3.121, 5.624], [3.198, 5.3, 11.036], [10.025, 1.533, 5.78], [1.718, 0.587, 10.411], [0.881, 8.033, 13.149], [4.884, 6.89, 9.753], [3.613, 2.255, 6.135], [5.064, 4.413, 9.438], [6.832, 8.357, 10.536], [2.217, 9.514, 22.487], [9.223, 7.843, 23.617], [0.484, 5.406, 22.009], [0.568, 6.139, 20.113], [9.25, 2.488, 21.396], [9.376, 2.254, 16.456], [9.232, 4.416, 22.514], [7.009, 3.42, 18.517], [5.772, 7.504, 19.816], [7.473, 6.598, 23.745], [5.894, 1.805, 19.452], [7.473, 1.008, 21.262], [5.721, 1.45, 23.192], [5.348, 7.416, 12.592], [2.187, 9.546, 18.539], [7.269, 8.88, 20.211], [2.23, 1.558, 19.384], [5.884, 9.962, 18.259], [3.964, 0.115, 23.024], [7.465, 0.114, 23.036], [5.72, 7.851, 23.611], [4.086, 8.741, 20.019], [3.942, 3.427, 21.111], [10.22, 2.799, 14.494], [0.508, 0.966, 21.227], [3.975, 9.037, 24.327], [10.055, 7.148, 13.445], [9.223, 1.446, 23.207], [0.398, 0.185, 19.294], [2.313, 2.518, 17.451], [4.054, 0.09, 19.206], [3.983, 5.409, 22.007], [3.897, 6.182, 20.058], [2.222, 1.45, 23.189], [7.496, 6.286, 20.091], [2.212, 6.944, 21.81], [6.327, 6.512, 16.148], [4.056, 0.875, 21.134], [8.653, 0.638, 15.27], [7.589, 1.564, 17.492], [2.193, 2.508, 21.364], [5.734, 4.423, 22.504], [8.93, 3.828, 17.9], [0.462, 0.112, 23.034], [5.714, 6.943, 21.805], [3.973, 6.596, 23.748], [6.458, 4.584, 16.751], [0.469, 9.032, 24.336], [3.756, 0.968, 17.387], [7.498, 0.317, 19.327], [7.462, 9.036, 24.336], [5.382, 6.898, 17.908], [2.232, 4.42, 22.506], [0.474, 6.592, 23.754], [7.521, 3.541, 20.722], [7.488, 5.407, 22.007], [0.454, 3.518, 20.89], [9.259, 1.6, 19.552], [2.55, 1.35, 15.336], [5.722, 9.516, 22.475], [7.078, 7.712, 13.226], [0.473, 8.796, 20.241], [3.98, 5.212, 18.048], [9.089, 7.927, 20.008], [5.691, 2.53, 21.409], [2.219, 7.846, 23.616], [6.183, 8.439, 14.826], [2.343, 4.094, 18.701], [10.343, 8.645, 16.326], [9.226, 6.94, 21.809], [9.217, 9.51, 22.49], [2.234, 7.668, 19.752], [6.984, 10.116, 16.21], [9.474, 4.968, 14.223], [7.91, 3.205, 15.058], [9.544, 7.019, 18.3], [5.74, 3.358, 15.035], [0.344, 5.068, 18.218], [9.133, 9.704, 18.755], [5.447, 1.196, 15.402], [5.406, 4.367, 19.106], [1.703, 8.817, 14.293], [8.485, 1.709, 13.397], [7.47, 6.041, 14.342], [2.176, 6.993, 12.769], [0.687, 3.481, 16.726], [3.828, 9.574, 15.636], [3.85, 3.627, 16.635], [0.502, 0.973, 17.291], [9.79, 6.032, 16.093], [3.956, 7.895, 14.159], [1.579, 9.719, 16.327], [1.688, 2.263, 13.503]]}, "notes_on_the_results": {"known_limit": "Where our DFT code holds a lanthanide's 4f shell in the core, it uses pslibrary's PAW files with an added f projector. That projector was set by agreement with VASP, so a repeat in VASP isn't wholly independent. "}, "run_times": ["melt and quench of 2 cells with the learned potential PET-MAD, 64 runs (165 atoms): 2,097 to 5,542 s each on 4 vCPUs (AMD EPYC, Intel Xeon).", "r²SCAN relaxation in our DFT code, 128 runs (165 atoms): 341 to 6,477 s each on 16 vCPUs (AMD EPYC, Intel Xeon).", "HSE06 single point in our DFT code, 4 runs (165 atoms): 601 to 777 s each on 16 vCPUs (AMD EPYC)."]}